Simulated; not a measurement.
{"property": "formation energy and charge levels of a defect in a 2D semiconductor or insulator", "host": "monolayer MoSe₂ (2H)", "formula": "MoSe2", "defect": "an adatom of C", "symbol": "C_ad", "series": ["Adatoms on monolayer MoSe₂, with what is put in changing", "Monolayers with C as an adatom, with the host changing"], "method": "Plane-wave PAW DFT in our DFT code, on a free-standing monolayer that repeats only in its plane, with no symmetry and no vibrations. r²SCAN+rVV10 made 126 rough relaxations in a cell of 48 sites at one k-point, from different sites, remade bonds, random moves and net spins, and from the lowest neutral shapes among 120 relaxations in the learned potential PET-MAD and in another. r²SCAN+rVV10 relaxed the lowest few at each charge in the main cell of 108 sites at Γ, and HSE06, which has no dispersion here, relaxed the lowest few of those, and each charge's shape at the next. r²SCAN+rVV10 also tried HSE06's lowest. rev-vdW-DF2 relaxed only r²SCAN+rVV10's lowest, or failing that HSE06's. Each of these three functionals has its own lattice, which is held. Forces were brought under 0.025 eV/Å. The charges from −2 to +2 were tried. The screened hybrid is a single point on HSE06's structure. It is r²SCAN with a share of exact exchange that follows the sheet's calculated screening, from 6% at short range to 100% at long range. Spin–orbit coupling is only in the values that name it, which are single points with any moment along the normal. Each listed charge's lowest state in the main cell was tested by our DFT code's search for lower electronic states. A charged cell is corrected to a lone defect by our own form of the dielectric-slab correction (after Komsa and others, Phys. Rev. X 4, 031044), with r²SCAN+rVV10's static polarisabilities and the far atoms' potentials.", "lab_check_and_known_error": "This kind missed its lab check for levels, sites and ionisation energies, and passed it for the type of doping. The levels were measured by tunnelling in Mo and W dichalcogenides on substrates, while these sheets are free, and are themselves uncertain by 0.1 to 0.35 eV. With spin–orbit shifts added, HSE06's one-electron levels missed 21 measured depths by 0.30 eV on average (14% of the gap, against a mark of 10%), mostly by being shallower, and ordered 87% of clearly different pairs rightly. Its charge transition levels missed 12 by 0.29 eV (15%), the screened hybrid's by 0.27 (14%), and both ordered only 55% rightly. HSE06 had the measured type of doping in 24 of 26 cases, and the site, shape or spin in 10 of 14, some of them measured on thicker crystals, and two hosts' ionisation energies missed by 3% on average. Before doubtful measurements were set aside those were 25 of 29, 10 of 15 and, for three hosts, 6%. No formation energy was checked against a measurement. In r²SCAN+rVV10, and mostly in Mo and W dichalcogenides, a cell about twice as large moved formation energies and levels by 0.02 eV on average (under 1% of the mean energy or gap), though a shallow carrier's can move by 0.2. In that functional VASP repeated 49 formation energies to 0.02 eV on average (0.7% of their mean size), and 99 levels to under 0.01 eV (0.3% of the gap). In 59 cases from across this kind, a search with three times the starts found an HSE06 state that was over 0.1 eV lower (4% of a typical gap) at 10 of 195 charges, by up to 0.85 eV, though at none in a Mo or W dichalcogenide.", "definitions": "A defect counts as named while its guests stay near their sites and no other atom leaves its own by most of a bond. Other defects of the same atoms, such as swaps, weren't searched in full. Charge transition levels are thermodynamic, between the lowest shapes and spins found at each charge, and include the weakly screened energy of charging a sheet in vacuum. Of the band gaps, only the screened hybrid's and G₀W₀'s have that energy too, so a level just beyond another method's edge (a negative depth) can be inside a free sheet's gap. The screened hybrid's depths can be a few tenths of an eV too large, as its gap is mostly wider than G₀W₀'s and lacks spin–orbit coupling. A substrate or a dielectric would narrow the gap, and make donors and acceptors shallower. A carrier spreads over the cell if its mean weight on the outer half of the atoms is over 60% of that on all. A charge that is only such a carrier isn't counted, and a method that doesn't hold a charge has no value for its levels. A defect that is positive at mid-gap acts as a donor, and one that is negative as an acceptor, while a neutral one may still be a deep trap. There two charges are given where a level lies within 0.1 eV, and a neutral defect's spread carrier counts as given up. The screening length is 2π times the in-plane polarisability. One-electron levels are Kohn–Sham eigenvalues above that method's valence band, aligned by the far atoms with no charge correction. They're among the ten bands on either side of the last filled one, less those that spread over the cell. Without spin or spin–orbit coupling each holds two electrons. HSE06's solid reservoirs have r²SCAN+rVV10's cells, which are scaled to its own minimum unless they hold layers, chains or molecules. In a limit that is rich in one of the host's elements, the monolayer sets the other's, and no further compound is considered. A method in which the monolayer is unstable against its elements has no such limits. Heights count from the bent sheet, and nearest atoms are in Å from the defect's middle, with z along the normal. Moments are Hirshfeld's. A small v is a vacancy.", "notes": ["In HSE06 and r²SCAN+rVV10 neutral C_ad is metastable, since the same atoms are lower as another defect, which is described at the end. No barrier between them was calculated, and no other neutral value is of that form.", "At the charge -1, HSE06 didn't hold a further electron at the defect, though a run held it with the same atoms as another defect.", "At the charge -2 the atoms ended in HSE06 as another defect than when neutral, or didn't settle, so the levels and the stable charges leave it out.", "In the screened hybrid the charge +2 is stable over less than 0.15 eV, which is within the method's error."], "host_values": {"lattice_constants_Å": {"HSE06": [3.281], "r²SCAN+rVV10": [3.304], "rev-vdW-DF2": [3.304]}, "bonds_in_HSE06_Å": {"Mo–Se": [2.51]}, "band_gap_eV": {"HSE06": 1.98, "screened hybrid": 2.44, "r²SCAN+rVV10": 1.57, "rev-vdW-DF2": 1.49, "r²SCAN+rVV10 with spin–orbit coupling": 1.46, "G₀W₀ from r²SCAN, on HSE06's structure": 2.18}, "valence_band_from_the_vacuum_eV": {"HSE06": -5.72, "screened hybrid": -5.99, "r²SCAN+rVV10": -5.58, "rev-vdW-DF2": -5.53, "r²SCAN+rVV10 with spin–orbit coupling": -5.48}, "static_screening_length_in_r²SCAN+rVV10_Å": 49.5, "carriers_trapped_by_the_perfect_sheet": {"about": "In the same cells and methods, the sheet with no defect was searched for a pair of holes or of electrons that traps itself, from joined atoms and broken bonds, and in HSE06 for a single carrier, from a few distortions. A positive depth means that they are lower trapped than in the band, and a negative one that the state is metastable. No barrier to trapping was calculated, and none of this was checked against a measurement.", "states": [{"carriers": "an electron", "structure_in_HSE06": "No bond is made or broken. The largest moment is 0.53 μB, on Mo.", "transition": "(0/-1)", "below_the_conduction_band_eV": {"HSE06": -0.29, "screened hybrid": -0.07}}]}, "formation_energy_eV_per_formula_unit": {"HSE06": -2.31, "r²SCAN+rVV10": -2.05, "rev-vdW-DF2": -1.85}}, "formation_energy_when_neutral_eV": {"caution": "Some of these results are doubtful; see the notes after them.", "from graphite": {"HSE06": 5.36, "r²SCAN+rVV10": 5.41, "rev-vdW-DF2": 5.39}, "notes_on_the_results": {"caution": ["At the charge 0 the same atoms were 2.0 eV lower as another defect, in HSE06, which isn't counted."]}}, "energy_released_as_the_free_neutral_atom_joins_the_sheet_eV": {"HSE06": 2.33, "r²SCAN+rVV10": 2.3, "rev-vdW-DF2": 2.42}, "charge_with_the_Fermi_level_at_mid_gap": {"HSE06": "0", "screened hybrid": "0", "r²SCAN+rVV10": "0", "rev-vdW-DF2": "0"}, "charges_stable_within_the_gap": {"HSE06": [1, 0], "screened hybrid": [2, 1, 0]}, "charge_transition_levels": [{"transition": "(+2/+1)", "caution": "Some of these results are doubtful; see the notes after them.", "from_the_vacuum_eV": {"HSE06": -5.9, "screened hybrid": -5.87, "r²SCAN+rVV10": -5.86, "rev-vdW-DF2": -5.78, "r²SCAN+rVV10 with spin–orbit coupling": -5.85}, "above_the_valence_band_eV": {"HSE06": -0.18, "screened hybrid": 0.12, "r²SCAN+rVV10": -0.28, "rev-vdW-DF2": -0.25, "r²SCAN+rVV10 with spin–orbit coupling": -0.37}, "below_the_conduction_band_eV": {"HSE06": 2.15, "screened hybrid": 2.32, "r²SCAN+rVV10": 1.85, "rev-vdW-DF2": 1.74, "r²SCAN+rVV10 with spin–orbit coupling": 1.83}, "notes_on_the_results": {"caution": ["At the charge +2 the same atoms were 0.8 eV lower as another defect, in r²SCAN+rVV10's rough search, which isn't counted. At the charge +1 the same atoms were 1.6 eV lower as another defect, in r²SCAN+rVV10's rough search, which isn't counted."]}}, {"transition": "(+1/0)", "caution": "Some of these results are doubtful; see the notes after them.", "from_the_vacuum_eV": {"HSE06": -5.06, "screened hybrid": -5.06, "r²SCAN+rVV10": -5.08, "rev-vdW-DF2": -4.97, "r²SCAN+rVV10 with spin–orbit coupling": -5.07}, "above_the_valence_band_eV": {"HSE06": 0.67, "screened hybrid": 0.92, "r²SCAN+rVV10": 0.5, "rev-vdW-DF2": 0.56, "r²SCAN+rVV10 with spin–orbit coupling": 0.41}, "below_the_conduction_band_eV": {"HSE06": 1.31, "screened hybrid": 1.51, "r²SCAN+rVV10": 1.07, "rev-vdW-DF2": 0.93, "r²SCAN+rVV10 with spin–orbit coupling": 1.05}, "notes_on_the_results": {"caution": ["At the charge +1 the same atoms were 1.6 eV lower as another defect, in r²SCAN+rVV10's rough search, which isn't counted. At the charge 0 the same atoms were 2.0 eV lower as another defect, in HSE06, which isn't counted."]}}], "agreement_of_the_methods": "HSE06, r²SCAN+rVV10 and rev-vdW-DF2 agree on the sign of the formation energy from the elements, and span 0.05 eV, or 1% of the largest. HSE06, screened hybrid, r²SCAN+rVV10 and rev-vdW-DF2 agree on its charge at mid-gap. From the vacuum, the 4 functionals' (+2/+1) levels span 0.12 eV, or 6% of HSE06's gap. From the vacuum, the 4 functionals' (+1/0) levels span 0.11 eV, or 6% of HSE06's gap.", "states": [{"charge": 2, "method": "HSE06", "net_spin_μB": 0, "structure": "One C lies 0.23 Å beyond the sheet's outer plane of atoms, in line with a site of Mo along the normal, with 3 Se at 1.94 Å and 1 Mo at 2.03 Å.", "Bader_charges_e": ["C -0.84"], "one_electron_levels_in_the_gap_eV": {"HSE06": ["1.27 (×2): empty, 65% on Mo, 31% on Se", "1.88 (×2): empty, 58% on Mo, 40% on Se"], "r²SCAN+rVV10 with spin–orbit coupling": ["0.76 (×4): empty", "1.35 (×4): empty"]}, "charge_correction_eV": 2.89, "nearest_atoms": ["C 0.00 0.00 1.90", "Se -1.68 -0.97 1.81", "Se 0.00 1.94 1.81", "Se 1.68 -0.97 1.81", "Mo 0.00 0.00 -0.13", "Mo -3.25 0.04 0.01", "Mo -1.66 2.80 0.01", "Mo -1.59 -2.83 0.01", "Mo 3.25 0.04 0.01", "Mo 1.66 2.80 0.01", "Mo 1.60 -2.83 0.01", "Se -3.31 1.91 1.67", "Se 0.00 -3.83 1.67", "Se 3.32 1.91 1.67"]}, {"charge": 1, "method": "HSE06", "net_spin_μB": 1, "structure": "One C lies 0.06 Å beyond the sheet's outer plane of atoms, in line with a site of Mo along the normal, with 3 Se at 1.92 (×2) and 1.96 Å and 1 Mo at 2.03 Å.", "largest_moments_μB": ["Mo 0.77", "Mo 0.06", "Mo 0.06"], "Bader_charges_e": ["C -0.87"], "one_electron_levels_in_the_gap_eV": {"HSE06": ["0.28: up, filled, 64% on Mo, 34% on Se", "1.41: up, empty, 64% on Mo, 32% on Se", "1.62: down, empty, 65% on Mo, 32% on Se", "1.80: down, empty, 65% on Mo, 33% on Se"], "r²SCAN+rVV10 with spin–orbit coupling": ["0.41: filled", "0.87: empty", "1.09: empty", "1.29: empty"]}, "charge_correction_eV": 0.73, "nearest_atoms": ["C 0.00 0.00 1.68", "Se 1.62 -1.01 1.85", "Se -0.07 1.91 1.84", "Se -1.70 -0.97 1.70", "Mo -0.09 -0.05 -0.34", "Mo 3.18 -0.03 -0.01", "Mo 1.56 2.78 -0.01", "Mo 1.53 -2.86 -0.01", "Mo -1.72 2.77 -0.02", "Se 3.21 1.86 1.64", "Mo -1.68 -2.89 -0.04", "Mo -3.35 0.00 -0.04", "Se -0.08 -3.85 1.63", "Se -3.38 1.86 1.63"]}, {"charge": 0, "method": "HSE06", "net_spin_μB": 2, "structure": "One C lies 1.59 Å from the sheet's middle plane, in line with a site of Mo along the normal, with 3 Se at 1.93 Å and 1 Mo at 2.05 Å. Of the host's atoms, these have drawn apart: Mo–Se from 2.51 to 2.99 Å (×3).", "largest_moments_μB": ["Mo 1.42"], "Bader_charges_e": ["C -0.87"], "one_electron_levels_in_the_gap_eV": {"HSE06": ["0.54 (×2): up, filled, 64% on Mo, 33% on Se"], "r²SCAN+rVV10 with spin–orbit coupling": ["0.60 (×2): filled"]}, "nearest_atoms": ["C 0.00 0.00 1.51", "Se -1.66 -0.96 1.76", "Se 0.00 1.91 1.76", "Se 1.66 -0.96 1.76", "Mo 0.00 0.00 -0.53", "Mo 3.28 0.01 -0.06", "Mo 1.65 2.83 -0.06", "Mo -3.28 0.01 -0.06", "Mo -1.63 -2.84 -0.06", "Mo -1.65 2.83 -0.06", "Mo 1.63 -2.84 -0.06", "Se 3.28 1.89 1.60", "Se -3.28 1.89 1.60", "Se 0.00 -3.79 1.60"]}], "lowest_neutral_shapes_of_the_search": [{"method": "r²SCAN+rVV10, roughly, in the small cell", "above_the_lowest_eV": 0.0, "net_spin_μB": 2, "structure": "One C lies 1.60 Å from the sheet's middle plane, in line with a site of Mo along the normal, with 3 Se at 1.94 Å and 1 Mo at 2.06 Å. Of the host's atoms, these have drawn apart: Mo–Se from 2.53 to 3.00 Å (×2) and Mo–Se from 2.53 to 3.01 Å."}, {"method": "r²SCAN+rVV10, roughly, in the small cell", "above_the_lowest_eV": 0.39, "net_spin_μB": 0, "structure": "One C lies 0.12 Å beyond the sheet's outer plane of atoms, in line with a site of Mo along the normal, with 3 Se at 1.89 and 1.98 (×2) Å and 1 Mo at 2.06 Å. Of the host's atoms, these have drawn apart: Mo–Se from 2.53 to 3.12 Å."}, {"method": "r²SCAN+rVV10, roughly, in the small cell", "above_the_lowest_eV": 0.41, "net_spin_μB": 0, "structure": "One C lies 1.60 Å from the sheet's middle plane, with 2 Se at 1.80 and 2.23 Å and 2 Mo at 2.09 and 2.54 Å. Of the host's atoms, these have drawn apart: Mo–Se from 2.53 to 3.33 Å."}, {"method": "r²SCAN+rVV10, roughly, in the small cell", "above_the_lowest_eV": 1.77, "net_spin_μB": 0, "structure": "One C lies 1.83 Å beyond the sheet's outer plane of atoms, in line with a site of Se along the normal, with 1 Se at 1.79 Å."}], "the_same_neutral_atoms_as_another_defect": {"lower_by_eV": {"HSE06": 2.0, "r²SCAN+rVV10": 2.17}, "method": "HSE06", "net_spin_μB": 0, "structure": "One Se lies 1.00 Å outwards and 0.63 Å sideways from a site of Se, with 1 C at 1.82 Å and 1 Mo at 2.76 Å. From it, that site's other neighbours are 2 Mo at 3.54 Å. One C lies 0.60 Å inwards and 0.21 Å sideways from a site of Se, with 1 Se at 1.82 Å and 3 Mo at 2.08 (×2) and 2.19 Å."}, "run_times": ["r²SCAN+rVV10 single point in our DFT code (48 atoms): 16 s on 4 vCPUs (AMD EPYC).", "r²SCAN+rVV10 rough relaxations of the search, up to eight in turn, in our DFT code, 24 runs (49 atoms): 86 to 2,269 s each on 4 vCPUs (AMD EPYC, Intel Xeon).", "relaxations with a learned potential, and not DFT (49 atoms): 11 s on one shared H100.", "relaxations with the learned potential PET-MAD, and not DFT (49 atoms): 124 s on 16 vCPUs (AMD EPYC).", "r²SCAN+rVV10 single point in our DFT code, 6 runs (108 to 109 atoms): 37 to 153 s each on 16 vCPUs (AMD EPYC, Intel Xeon).", "r²SCAN+rVV10 relaxation in our DFT code, 11 runs (109 atoms): 87 to 323 s each on 16 vCPUs (AMD EPYC, Intel Xeon).", "HSE06 single point in our DFT code (108 atoms): 18 s on one H200.", "HSE06 relaxation in our DFT code, 11 runs (109 atoms): 12 to 64 s each on one H200.", "HSE06 relaxation in our DFT code, 3 runs (109 atoms): 20 to 23 s each on one H100.", "r²SCAN+rVV10 search for a lower electronic state in our DFT code, 5 runs (109 atoms): 358 to 1,502 s each on 16 vCPUs (AMD EPYC, Intel Xeon).", "HSE06 search for a lower electronic state in our DFT code, 4 runs (109 atoms): 40 to 57 s each on one H200.", "HSE06 relaxation in our DFT code (109 atoms): 988 s on 16 vCPUs (Intel Xeon).", "screened hybrid single point in our DFT code (108 atoms): 23 s on one H200.", "screened hybrid single point with a search for a lower electronic state in our DFT code, 3 runs (109 atoms): 44 to 112 s each on one H200.", "rev-vdW-DF2 single point in our DFT code (108 atoms): 30 s on 16 vCPUs (AMD EPYC).", "rev-vdW-DF2 relaxation with a search for a lower electronic state in our DFT code, 4 runs (109 atoms): 95 to 367 s each on 16 vCPUs (AMD EPYC, Intel Xeon).", "r²SCAN+rVV10 spin–orbit single point in our DFT code (108 atoms): 14 s on one H200.", "r²SCAN+rVV10 spin–orbit single point with a search for a lower electronic state in our DFT code, 3 runs (109 atoms): 18 to 44 s each on one H200.", "HSE06 search for a lower electronic state in our DFT code (109 atoms): 125 s on one H100.", "screened hybrid single point with a search for a lower electronic state in our DFT code (109 atoms): 50 s on one H100.", "r²SCAN+rVV10 spin–orbit single point with a search for a lower electronic state in our DFT code (109 atoms): 22 s on one H100."]}